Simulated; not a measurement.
{"formula": "Mn4AuGeC2", "space_group": "P-6m2", "property": "altermagnetism and spin splitting", "method": {"name": "r²SCAN", "program": "dft", "known_error": "Its classing of a given order agreed with a second analysis for all 137 antiferromagnets in our tests, so it is as sure as the calculated order and structure."}, "notes": ["These values belong to the calculated collinear order, which may well not be the real one, and another order would have others.", "The values leave out spin–orbit coupling.", "The remaining notes are on the crystal's structure and ground state.", "r²SCAN can give a metal moments that are too large, or that the real one lacks, and can choose the wrong order."], "caution": "The crystal's structure or ground state is in some doubt; see the notes after the results.", "values": {"is_altermagnet": false, "largest_spin_moment_within_a_sphere_μB": 2.63, "best_other_order_less_best_altermagnet_meV_per_magnetic_atom": -16}, "structure": {"cell": {"a": 2.92, "c": 12.66}, "sites": [["Mn", "2g", 0, 0, 0.344], ["Mn", "2h", "1/3", "2/3", 0.1744], ["Au", "1a", 0, 0, 0], ["Ge", "1d", "1/3", "2/3", 0.5], ["C", "2i", "2/3", "1/3", 0.2577]], "relaxed_in": "r²SCAN", "starting_structure": "a calculated one from the Open Quantum Materials Database"}, "ground_state": {"method": "r²SCAN", "program": "dft", "energy_above_hull_meV_per_atom": 125, "magnetic_order": "antiferromagnetic", "kind_of_order_is_decided_in_this_method": false}, "notes_on_the_results": {"notes": ["In the calculated order, spins are parallel out to 2.92 Å, and opposed in all of the Mn1–Mn1 pairs at 3.95 Å and in none of the Mn1–Mn2 pairs at 4.00 Å. An element's sites are numbered as they come in the structure. The real crystal's pattern can be another.", "It isn't an altermagnet, since a translation takes one spin's atoms to the other's, which makes the two spins' bands the same at every k-point. Of the orders that were searched, the best altermagnet lies 16 meV per Mn higher. That compares the best order of each sort on the structure and k-points of the search's rougher runs, and so leaves out what each gains by relaxing. The two oppose about the same shares of the near pairs of spins, so a list of orders by those shares may show them as one.", "The remaining notes are on the crystal's structure and ground state.", "The magnetic order is undecided, since the lowest states are too close to rank with confidence."]}}